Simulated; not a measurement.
{"formula": "K2CaSi4O10", "space_group": "P-1", "property": "spin–orbit splittings at the band edges", "method": {"name": "r²SCAN with spin–orbit coupling", "program": "dft", "known_error": "In our tests on 11 semiconductors with no atom heavier than tellurium, r²SCAN's split-off energies were typically 5% under the measured ones (in Carrier and Wei, arXiv:cond-mat/0403409), while its gaps are usually too narrow, and its spin splittings have had only one test against measurement (Sakano et al., arXiv:1205.3005)."}, "notes": ["The bands, and so the gap, were made self-consistent with spin–orbit coupling, with no atom moved.", "The crystal has an inversion, which with time reversal keeps every level twofold, so no band's spins are split.", "Coordinates of k are in the reciprocal axes of the conventional cell.", "The remaining notes are on the crystal's structure and ground state.", "The gap in r²SCAN is typically 20 to 30% too narrow, by our tests."], "values": {"r²SCAN_gap_without_the_coupling_eV": 5.08, "r²SCAN_gap_with_the_coupling_eV": 5.08, "valence_top_at": "near k = (0.25, −0.5, 0.58)", "conduction_bottom_at": "Γ", "valence_spin_splitting_meV": 0, "valence_spin_splitting_coefficient_α_eV_Å": 0, "conduction_spin_splitting_meV": 0, "conduction_spin_splitting_coefficient_α_eV_Å": 0}, "structure": {"cell": {"a": 7.094, "b": 8.455, "c": 10.266, "alpha": 104.63, "beta": 100.65, "gamma": 113.55}, "sites": [["K", "2i", 0.1567, 0.3191, 0.4991], ["K", "2i", 0.2087, 0.6893, 0.9254], ["Ca", "2i", 0.2562, 0.2073, 0.0922], ["Si", "2i", 0.1204, 0.8798, 0.2403], ["Si", "2i", 0.281, 0.6146, 0.3106], ["Si", "2i", 0.3129, 0.1419, 0.751], ["Si", "2i", 0.4106, 0.8159, 0.6383], ["O", "2i", 0.0728, 0.1302, 0.6902], ["O", "2i", 0.0806, 0.9104, 0.093], ["O", "2i", 0.1359, 0.6863, 0.2192], ["O", "2i", 0.1782, 0.3975, 0.2421], ["O", "2i", 0.2722, 0.6729, 0.4733], ["O", "2i", 0.2776, 0.9332, 0.6716], ["O", "2i", 0.3466, 0.0467, 0.361], ["O", "2i", 0.4039, 0.2124, 0.9178], ["O", "2i", 0.4215, 0.7065, 0.7408], ["O", "2i", 0.4658, 0.2776, 0.682]], "relaxed_in": "r²SCAN", "starting_structure": "a calculated one from the Open Quantum Materials Database"}, "ground_state": {"method": "r²SCAN", "program": "dft", "energy_above_hull_meV_per_atom": 0, "magnetic_order": "none"}, "notes_on_the_results": {"notes": ["Without the coupling, neither edge is a threefold level that lies clear of the other bands, so no split-off energy is given."]}, "run_times": {"this_property": ["r²SCAN+SOC single point with band energies (34 atoms, 24 k-points, with a search for the band edges over many further k-points): 17 s on 16 vCPUs (AMD EPYC)."]}}